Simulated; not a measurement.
{"material": "Sb(0001) on NbB(010) (CrB structure)", "family": "metal films on borides", "design": {"metal": "Sb(0001)", "substrate": "NbB(010)"}, "interface": "Sb(0001) on NbB(010) (CrB structure)", "metal_structure": "α-arsenic", "model": "A clean film on a clean face, at 0 K. It is strained to a common cell with at least six of its atoms to a layer, and never to a smaller one or a multiple of that, even where the two lattices match, so it usually meets the face at many different sites. The work of adhesion is the work to part them, or twice the metal's surface energy if that is less. The contact angle follows from it by the Young–Dupré equation.", "method": "r²SCAN+rVV10 with PAW at 450 eV, in the DFT code. The learned potential PET-MAD searched for the face's reconstruction and the film's placing, and DFT relaxed the lowest that it found, with the ceramic's lower half held and the film's outer layers rigid. There is no dipole correction. Each material's crystal and surface energy, and an insulator's band edges, were calculated once beforehand, and aren't among this design's timed runs.", "check_against_measurements": {"summary": "The work of adhesion was compared with published wetting, mostly read at second hand (Samsonov 1973, Passerone 2006 and 2007, and others). Nearly all is of liquid drops, whose works were divided by 0.78, the median ratio of the liquids' measured tensions to the calculated surface energies. On 18 pairs, changes were 1.21 J/m² off, against 1.36 for predicting none. All 18 were calculated to wet fully, though 13 were measured at over 90°, perhaps on oxidised faces. Each value is then twice the metal's surface energy, whatever the substrate. With one disputed pair, Cu on TiB₂, the method is no better than predicting no change. The height is unchecked. Those pairs are all on TiB₂, ZrB₂ and HfB₂, so the other borides are unchecked, as are films of Sb, Bi and compounds.", "properties": {"work of adhesion": {"bar": "missed, with an error in a change of 1.21 J/m² where at most 0.45 was allowed, and 55% of signs right where 80% were needed", "least_change_taken_as_resolved": "1.3 J/m²"}}}, "caution": "Some of these results are doubtful; see the notes after them.", "work_of_adhesion_J_per_m2": 0.6, "work_to_part_J_per_m2": 2.5, "work_to_part_before_sides_relax_J_per_m2": 3.63, "work_to_part_by_PET_MAD_J_per_m2": 1.58, "given_back_as_sides_relax_J_per_m2": {"film": 1.02, "ceramic": 0.11}, "contact_angle_degrees": 0, "metal_surface_energy_J_per_m2": 0.3, "ceramic_surface_energy_mean_of_both_faces_J_per_m2": 3.72, "first_layer_above_highest_ceramic_atom_angstrom": 1.99, "first_layer_to_nearest_ceramic_atom": {"Sb–Nb": {"least_angstrom": 2.8, "mean_angstrom": 2.84, "film_atoms": 7, "film_atoms_near_the_least": 7, "near_means_within_angstrom": 0.35}, "Sb–B": {"least_angstrom": 2.63, "mean_angstrom": 3.05, "film_atoms": 7, "film_atoms_near_the_least": 4, "near_means_within_angstrom": 0.35}}, "in_the_top_angstrom_of_a_cell_of_the_bare_face": "1 Nb and 1 B", "area_angstrom2": 114.6, "film_principal_strains": [0.0362, -0.0262], "angle_as_laid_between_film_shortest_in_plane_bond_and_face_shortest_repeat_degrees": 24.8, "k_mesh": [4, 2, 1], "crystals": ["NbB is indexed in Cmcm, with a = 3.293 Å, b = 8.729 Å, c = 3.163 Å, as DFT relaxed it. It started from the Crystallography Open Database's entry 1511254, which PET-MAD relaxed first.", "Sb is indexed in R-3m, with a = 4.328 Å, c = 11.344 Å, as DFT relaxed it. It started from the Crystallography Open Database's entry 9009655, which PET-MAD relaxed first."], "structure_relaxed_by_PET_MAD": {"cell_angstrom": [[-6.586, 3.163, 0.0], [-9.879, -12.652, 0.0], [0.0, 0.0, 29.39]], "elements": ["Nb", "Nb", "Nb", "Nb", "Nb", "Nb", "Nb", "Nb", "Nb", "Nb", "Nb", "B", "B", "B", "B", "B", "B", "B", "B", "B", "B", "B", "B", "B", "B", "B", "B", "B", "B", "B", "B", "B", "B", "Nb", "Nb", "Nb", "Nb", "Nb", "Nb", "Nb", "Nb", "Nb", "Nb", "Nb", "Nb", "Nb", "Nb", "Nb", "Nb", "Nb", "Nb", "Nb", "Nb", "Nb", "Nb", "B", "B", "B", "B", "B", "B", "B", "B", "B", "B", "B", "B", "B", "B", "B", "B", "B", "B", "B", "B", "B", "B", "Nb", "Nb", "Nb", "Nb", "Nb", "Nb", "Nb", "Nb", "Nb", "Nb", "Nb", "Sb", "Sb", "Sb", "Sb", "Sb", "Sb", "Sb", "Sb", "Sb", "Sb", "Sb", "Sb", "Sb", "Sb", "Sb", "Sb", "Sb", "Sb", "Sb", "Sb", "Sb", "Sb", "Sb", "Sb", "Sb", "Sb", "Sb", "Sb", "Sb", "Sb", "Sb", "Sb", "Sb", "Sb", "Sb", "Sb", "Sb", "Sb", "Sb", "Sb", "Sb", "Sb"], "positions_angstrom": [[-9.879, -7.118, 5.5], [-13.172, -7.118, 5.5], [-6.586, -3.955, 5.5], [-9.879, -3.955, 5.5], [-6.586, -7.118, 5.5], [-3.293, -0.792, 5.5], [-6.586, -0.792, 5.5], [-3.293, -3.955, 5.5], [-9.879, -10.28, 5.5], [-13.172, -10.28, 5.5], [-6.586, 2.371, 5.5], [-11.526, -8.698, 6.255], [-14.819, -8.698, 6.255], [-8.233, -5.536, 6.255], [-11.526, -5.536, 6.255], [-8.233, -8.698, 6.255], [-4.94, -2.373, 6.255], [-8.233, -2.373, 6.255], [-4.94, -5.536, 6.255], [-1.647, 0.79, 6.255], [-4.94, 0.79, 6.255], [-8.233, 0.79, 6.255], [-11.526, -7.117, 7.205], [-8.232, -10.28, 7.205], [-8.232, -3.954, 7.205], [-11.526, -3.954, 7.205], [-8.232, -7.117, 7.205], [-4.939, -0.791, 7.205], [-8.232, -0.791, 7.205], [-4.939, -3.954, 7.205], [-11.526, -10.28, 7.205], [-4.939, 2.372, 7.205], [-1.646, -0.791, 7.205], [-9.879, -8.698, 7.985], [-13.172, -8.698, 7.985], [-6.586, -5.535, 7.985], [-9.879, -5.535, 7.985], [-13.172, -5.535, 7.985], [-3.293, -2.372, 7.985], [-6.586, -2.372, 7.985], [-9.879, -2.372, 7.985], [-9.879, -11.861, 7.985], [-3.293, 0.791, 7.985], [-6.586, 0.791, 7.985], [-11.522, -7.107, 9.837], [-8.23, -10.283, 9.822], [-8.241, -3.954, 9.843], [-11.519, -3.954, 9.848], [-8.229, -7.109, 9.842], [-4.933, -0.79, 9.825], [-8.231, -0.785, 9.827], [-4.944, -3.948, 9.832], [-11.526, -10.288, 9.824], [-4.935, 2.371, 9.827], [-1.643, -0.787, 9.826], [-9.882, -8.697, 10.574], [-13.171, -8.701, 10.585], [-6.589, -5.531, 10.606], [-9.878, -5.534, 10.651], [-13.161, -5.535, 10.607], [-3.293, -2.371, 10.602], [-6.583, -2.366, 10.593], [-9.874, -2.365, 10.614], [-9.88, -11.865, 10.6], [-3.28, 0.788, 10.6], [-6.581, 0.794, 10.584], [-9.881, -7.109, 11.594], [-13.176, -7.122, 11.569], [-6.603, -3.94, 11.542], [-9.878, -3.948, 11.544], [-6.569, -7.121, 11.575], [-3.282, -0.8, 11.545], [-6.568, -0.779, 11.549], [-3.295, -3.939, 11.563], [-9.884, -10.287, 11.551], [-13.163, -10.29, 11.57], [-6.581, 2.367, 11.553], [-11.522, -8.701, 12.309], [-14.822, -8.705, 12.354], [-8.205, -5.554, 12.413], [-11.546, -5.55, 12.442], [-8.243, -8.707, 12.32], [-4.949, -2.359, 12.37], [-8.21, -2.329, 12.366], [-4.946, -5.499, 12.357], [-1.633, 0.763, 12.395], [-4.92, 0.777, 12.337], [-8.212, 0.802, 12.343], [-14.248, -4.859, 14.926], [-9.857, -3.9, 14.128], [-12.257, -0.786, 14.75], [-16.165, -8.721, 14.861], [-18.574, -5.315, 15.018], [-17.951, -13.124, 14.86], [-20.278, -9.253, 14.852], [-11.82, -5.854, 16.075], [-14.441, -2.226, 16.112], [-10.121, -1.729, 16.487], [-13.976, -9.983, 16.493], [-16.273, -6.34, 16.503], [-22.271, -10.854, 16.421], [-18.057, -10.43, 16.33], [-16.324, -3.864, 18.598], [-12.09, -3.412, 18.598], [-7.857, -2.96, 18.598], [-18.206, -7.93, 18.598], [-13.972, -7.478, 18.598], [-20.088, -11.997, 18.598], [-15.854, -11.545, 18.598], [-14.129, -4.918, 20.109], [-9.895, -4.466, 20.109], [-12.247, -0.851, 20.109], [-16.011, -8.985, 20.109], [-18.363, -5.37, 20.109], [-17.893, -13.051, 20.109], [-20.245, -9.437, 20.109], [-11.934, -5.972, 22.38], [-14.286, -2.358, 22.38], [-10.052, -1.906, 22.38], [-13.816, -10.039, 22.38], [-16.168, -6.424, 22.38], [-22.283, -10.943, 22.38], [-18.049, -10.491, 22.38], [-16.324, -3.864, 23.89], [-12.09, -3.412, 23.89], [-7.857, -2.96, 23.89], [-18.206, -7.93, 23.89], [-13.972, -7.478, 23.89], [-20.088, -11.997, 23.89], [-15.854, -11.545, 23.89]]}, "structure_relaxed_by_DFT": {"cell_angstrom": [[-6.586, 3.163, 0.0], [-9.879, -12.652, 0.0], [0.0, 0.0, 29.39]], "elements": ["Nb", "Nb", "Nb", "Nb", "Nb", "Nb", "Nb", "Nb", "Nb", "Nb", "Nb", "B", "B", "B", "B", "B", "B", "B", "B", "B", "B", "B", "B", "B", "B", "B", "B", "B", "B", "B", "B", "B", "B", "Nb", "Nb", "Nb", "Nb", "Nb", "Nb", "Nb", "Nb", "Nb", "Nb", "Nb", "Nb", "Nb", "Nb", "Nb", "Nb", "Nb", "Nb", "Nb", "Nb", "Nb", "Nb", "B", "B", "B", "B", "B", "B", "B", "B", "B", "B", "B", "B", "B", "B", "B", "B", "B", "B", "B", "B", "B", "B", "Nb", "Nb", "Nb", "Nb", "Nb", "Nb", "Nb", "Nb", "Nb", "Nb", "Nb", "Sb", "Sb", "Sb", "Sb", "Sb", "Sb", "Sb", "Sb", "Sb", "Sb", "Sb", "Sb", "Sb", "Sb", "Sb", "Sb", "Sb", "Sb", "Sb", "Sb", "Sb", "Sb", "Sb", "Sb", "Sb", "Sb", "Sb", "Sb", "Sb", "Sb", "Sb", "Sb", "Sb", "Sb", "Sb", "Sb", "Sb", "Sb", "Sb", "Sb", "Sb", "Sb"], "positions_angstrom": [[-9.879, -7.118, 5.5], [-13.172, -7.118, 5.5], [-6.586, -3.955, 5.5], [-9.879, -3.955, 5.5], [-6.586, -7.118, 5.5], [-3.293, -0.792, 5.5], [-6.586, -0.792, 5.5], [-3.293, -3.955, 5.5], [-9.879, -10.28, 5.5], [-13.172, -10.28, 5.5], [-6.586, 2.371, 5.5], [-11.526, -8.698, 6.255], [-14.819, -8.698, 6.255], [-8.233, -5.536, 6.255], [-11.526, -5.536, 6.255], [-8.233, -8.698, 6.255], [-4.94, -2.373, 6.255], [-8.233, -2.373, 6.255], [-4.94, -5.536, 6.255], [-1.647, 0.79, 6.255], [-4.94, 0.79, 6.255], [-8.233, 0.79, 6.255], [-11.526, -7.117, 7.205], [-8.232, -10.28, 7.205], [-8.232, -3.954, 7.205], [-11.526, -3.954, 7.205], [-8.232, -7.117, 7.205], [-4.939, -0.791, 7.205], [-8.232, -0.791, 7.205], [-4.939, -3.954, 7.205], [-11.526, -10.28, 7.205], [-4.939, 2.372, 7.205], [-1.646, -0.791, 7.205], [-9.879, -8.698, 7.985], [-13.172, -8.698, 7.985], [-6.586, -5.535, 7.985], [-9.879, -5.535, 7.985], [-13.172, -5.535, 7.985], [-3.293, -2.372, 7.985], [-6.586, -2.372, 7.985], [-9.879, -2.372, 7.985], [-9.879, -11.861, 7.985], [-3.293, 0.791, 7.985], [-6.586, 0.791, 7.985], [-11.525, -7.118, 9.863], [-8.211, -10.286, 9.867], [-8.244, -3.95, 9.846], [-11.536, -3.959, 9.86], [-8.227, -7.12, 9.864], [-4.954, -0.786, 9.857], [-8.246, -0.788, 9.868], [-4.949, -3.949, 9.839], [-11.519, -10.282, 9.848], [-4.937, 2.372, 9.866], [-1.651, -0.79, 9.848], [-9.856, -8.703, 10.605], [-13.161, -8.706, 10.633], [-6.601, -5.529, 10.601], [-9.886, -5.539, 10.627], [-13.16, -5.536, 10.662], [-3.305, -2.37, 10.62], [-6.606, -2.357, 10.615], [-9.884, -2.369, 10.62], [-9.872, -11.866, 10.625], [-3.303, 0.783, 10.612], [-6.601, 0.795, 10.635], [-9.875, -7.121, 11.534], [-13.162, -7.127, 11.581], [-6.607, -3.934, 11.513], [-9.883, -3.96, 11.529], [-6.59, -7.099, 11.576], [-3.308, -0.789, 11.541], [-6.61, -0.78, 11.576], [-3.329, -3.944, 11.565], [-9.857, -10.29, 11.511], [-13.146, -10.303, 11.568], [-6.586, 2.375, 11.553], [-11.484, -8.705, 12.384], [-14.773, -8.763, 12.438], [-8.232, -5.497, 12.395], [-11.531, -5.537, 12.497], [-8.214, -8.702, 12.458], [-4.975, -2.362, 12.377], [-8.267, -2.375, 12.453], [-4.973, -5.514, 12.34], [-1.657, 0.746, 12.382], [-4.946, 0.808, 12.394], [-8.269, 0.834, 12.405], [-16.341, -3.913, 14.277], [-10.111, -3.64, 14.393], [-13.06, -0.837, 14.226], [-16.496, -7.285, 14.139], [-19.517, -5.158, 14.842], [-18.514, -13.284, 14.802], [-20.949, -10.351, 14.722], [-13.194, -5.469, 14.914], [-15.038, -1.84, 16.415], [-10.916, -1.374, 16.41], [-14.953, -10.502, 14.991], [-17.215, -5.813, 16.548], [-23.054, -10.498, 16.671], [-18.064, -10.134, 14.944], [-17.08, -3.47, 18.492], [-12.846, -3.018, 18.492], [-8.612, -2.566, 18.492], [-18.961, -7.537, 18.492], [-14.727, -7.085, 18.492], [-20.843, -11.604, 18.492], [-16.609, -11.152, 18.492], [-14.884, -4.525, 20.002], [-10.65, -4.073, 20.002], [-13.002, -0.458, 20.002], [-16.766, -8.591, 20.002], [-19.118, -4.976, 20.002], [-18.648, -12.658, 20.002], [-21.0, -9.043, 20.002], [-12.689, -5.579, 22.273], [-15.041, -1.964, 22.273], [-10.807, -1.512, 22.273], [-14.57, -9.646, 22.273], [-16.923, -6.031, 22.273], [-23.038, -10.549, 22.273], [-18.804, -10.097, 22.273], [-17.08, -3.47, 23.783], [-12.846, -3.018, 23.783], [-8.612, -2.566, 23.783], [-18.961, -7.537, 23.783], [-14.727, -7.085, 23.783], [-20.843, -11.604, 23.783], [-16.609, -11.152, 23.783]]}, "work_of_adhesion_is_capped": "The calculated work to part is larger than the metal's own work of cohesion, so the work of adhesion is the latter. The work to part is the interface's, and a margin of under about 0.1 J/m² doesn't settle which would break first.", "notes_on_the_results": {"warnings": ["The first layer's atoms have moved sideways against one another by 1.0 Å in rms, so that layer has turned or rearranged under the rest of the film, and the results are for that structure. In PET-MAD this placing takes 1.58 J/m² to part, against a median of 1.74 for all 16."]}, "run_times": ["search of a film's placings with PET-MAD (130 atoms): 183 s on 16 vCPUs (AMD EPYC).", "r²SCAN+rVV10 relaxation of a slab, 7 runs (42 to 130 atoms): 29 to 2,148 s each on 16 vCPUs (AMD EPYC, Intel Xeon)."]}